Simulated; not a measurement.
{"formula": "Cu2ZnGeSe2S2", "space_group": "Pmn2_1", "property": "point defect", "of": {"defect": "Sb on Ge's site"}, "method": {"name": "HSE06 supercell at one k-point, with the atoms held where r²SCAN left them after a search in PBEsol, and corrected for its size", "program": "VASP 6.6.1, with our DFT code for the band gap and the permittivities, and pydefect 0.10.1 for the correction"}, "notes": ["Charges from +1 to −1 were calculated, in a supercell of 64 atoms whose images lie 12.0 Å apart. There, at one mean-value k-point, away from Γ, VASP relaxed nine defect structures with PBEsol, and then, with r²SCAN, the best at each charge that the defect held. A relaxation stops, often at its first step in the second functional, once it is predicted to gain under 4 meV more in the first or 8 meV in the second, and that gain is counted. One that runs out of steps may have up to 50 meV left. The size correction (after Kumagai and Oba) uses a static permittivity of 10.4 to 11.2 by axis.", "Only the nearest neighbours are listed, so longer bonds may be left out.", "The remaining notes are on the crystal's structure and ground state.", "r²SCAN puts Cu's and Ag's filled d levels too high, so such a compound's gap is typically 0.6 to 1.1 eV too narrow, and can close."], "caution": "The crystal's structure or ground state is in some doubt; see the notes after the results.", "values": {"host_band_gap_eV": 1.45, "stable_charges": [1, 0, -1], "transition_levels": [{"charges": "+1/0", "above_valence_band_eV": 0.69, "below_conduction_band_eV": 0.76}, {"charges": "0/-1", "above_valence_band_eV": 1.09, "below_conduction_band_eV": 0.37}]}, "structure": {"cell": {"a": 7.672, "b": 6.646, "c": 6.309}, "sites": [["Cu", "4b", 0.249, 0.1895, 0], ["Zn", "2a", 0, 0.3541, 0.485], ["Ge", "2a", 0, 0.6616, 0.9889], ["Se", "4b", 0.2479, 0.8385, 0.1195], ["S", "2a", 0, 0.3431, 0.1126], ["S", "2a", 0, 0.6768, 0.6288]], "relaxed_in": "r²SCAN", "starting_structure": "a calculated one from the Materials Project"}, "ground_state": {"method": "r²SCAN", "program": "our DFT code", "energy_above_hull_meV_per_atom": 7, "magnetic_order": "none"}, "notes_on_the_results": {"notes": ["VASP then ran HSE06 on three of the defect's structures and on the perfect cell, with the atoms held. Those are the states that were stable in r²SCAN or might become so, and the hybrid hasn't tested any other charge. The valence-band top is the perfect cell's highest level, moved by r²SCAN's step from its k-point to the true top, and the gap of 1.5 eV is HSE06's by our DFT code.", "As the Fermi level rises through the gap, the defect's charge goes from +1 to 0, then −1. (+1/0) lies 0.69 eV above the valence-band top and 0.76 eV below the conduction-band bottom. (0/−1) lies 1.09 eV above the valence-band top and 0.37 eV below the conduction-band bottom.", "Counting from the valence-band top, the study from r²SCAN's energies, in the same gap, has (+1/0) at 0.61 eV; (0/−1) at 1.08 eV.", "At a charge of +1, it has 2 S at 2.42 to 2.45 Å and 2 Se at 2.55 Å, where Ge had 2 S at 2.26 Å and 2 Se at 2.38 Å. At a charge of 0, with one unpaired electron and 77% of the atoms' spin on two S, two Se and one Sb, it has 2 S at 2.52 to 2.56 Å and 2 Se at 2.65 Å, where Ge had 2 S at 2.26 Å and 2 Se at 2.38 Å. At a charge of −1, it has 2 S at 2.57 Å and 2 Se at 2.71 Å, where Ge had 2 S at 2.26 Å and 2 Se at 2.38 Å.", "The remaining notes are on the crystal's structure and ground state.", "Learned potentials relaxed some other structures of this formula and put them higher, and DFT didn't calculate them, so one may still be lower."], "on_the_method": {"known_error": "Twenty donors' levels were 0.13 eV from measured ones on average, but the eight deeper than 0.1 eV were 0.3 off and the worst 1.2."}}, "run_times": {"this_property": ["Our DFT code, r²SCAN single point (16 atoms, 36 k-points): 24 s on 4 vCPUs (Intel Xeon Platinum 8488C).", "Our DFT code, HSE06 single point (16 atoms, 54 k-points): 2.1 min on 16 vCPUs (Intel Xeon).", "Our DFT code, r²SCAN single point with band energies (16 atoms, 64 k-points, bands at 4 k-points): 47 s on 4 vCPUs (Intel Xeon Platinum 8259CL).", "Our DFT code, r²SCAN DFPT Γ-point phonons, permittivity and Born charges with their ground state (16 atoms, 120 k-points, further k-points of its own for the field's response): 3.0 min on 16 vCPUs (AMD EPYC).", "pydefect, finite-size charge corrections, 10 runs: 2 to 3 s each on 4 vCPUs, summing to 22 s.", "Its runs, timed or not, include those on the perfect crystal, and the semilocal search for the defect's structures."]}}